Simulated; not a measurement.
{"formula": "C8H4FN3O3", "space_group": "P-1", "property": "electric field gradients and quadrupole couplings", "method": {"name": "r²SCAN+rVV10", "program": "dft", "known_error": "In our tests on 74 crystals, 83 quadrupole couplings of various elements lay typically 10% from the measured ones, and within 25% four times in five, though small ones can be far off."}, "notes": ["The gradients are for atoms at rest. Vzz is the tensor's principal value of largest size. A coupling is the size of eQVzz/h, for the isotope's tabulated quadrupole moment Q (Stone, IAEA, INDC(NDS)-0833, 2021). A site's number counts its element's sites in the structure's order.", "Our tests had no ²H, and no ¹⁴N in a molecule. Where water or a CH₃, NH₃ or NH₄ group turns, a measured coupling is an average, and can be far smaller.", "The remaining notes are on the crystal's structure and ground state.", "In a crystal of molecules, the gap in r²SCAN+rVV10 was typically 35 to 45% narrower than by G₀W₀ in our tests."], "caution": "Some of these results are doubtful; see the notes after them.", "values": {"sites": {"C1": {"Vzz_1e21_V_per_m2": 3.25, "asymmetry": 0.73}, "C2": {"Vzz_1e21_V_per_m2": 1.57, "asymmetry": 0.32}, "C3": {"Vzz_1e21_V_per_m2": -4.15, "asymmetry": 0.56}, "C4": {"Vzz_1e21_V_per_m2": 2.54, "asymmetry": 0.72}, "C5": {"Vzz_1e21_V_per_m2": 3.67, "asymmetry": 0.24}, "C6": {"Vzz_1e21_V_per_m2": 3.05, "asymmetry": 0.62}, "C7": {"Vzz_1e21_V_per_m2": 2.17, "asymmetry": 0.26}, "C8": {"Vzz_1e21_V_per_m2": -3.73, "asymmetry": 0.91}, "H1": {"Vzz_1e21_V_per_m2": 2.59, "asymmetry": 0.19, "isotope": "2H", "quadrupole_coupling_size_MHz": 0.179, "highest_NQR_line_MHz": 0.142}, "H2": {"Vzz_1e21_V_per_m2": 2.82, "asymmetry": 0.02, "isotope": "2H", "quadrupole_coupling_size_MHz": 0.195, "highest_NQR_line_MHz": 0.147}, "H3": {"Vzz_1e21_V_per_m2": 2.62, "asymmetry": 0.07, "isotope": "2H", "quadrupole_coupling_size_MHz": 0.181, "highest_NQR_line_MHz": 0.139}, "H4": {"Vzz_1e21_V_per_m2": 2.59, "asymmetry": 0.09, "isotope": "2H", "quadrupole_coupling_size_MHz": 0.179, "highest_NQR_line_MHz": 0.138}, "O1": {"Vzz_1e21_V_per_m2": -14.1, "asymmetry": 0.39, "isotope": "17O", "quadrupole_coupling_size_MHz": 8.71, "highest_NQR_line_MHz": 2.54}, "O2": {"Vzz_1e21_V_per_m2": -22.7, "asymmetry": 0.64, "isotope": "17O", "quadrupole_coupling_size_MHz": 14.1, "highest_NQR_line_MHz": 3.95}, "O3": {"Vzz_1e21_V_per_m2": -21.6, "asymmetry": 0.73, "isotope": "17O", "quadrupole_coupling_size_MHz": 13.4, "highest_NQR_line_MHz": 3.71}, "N1": {"Vzz_1e21_V_per_m2": -4.04, "asymmetry": 0.65, "Vzz_axis": "at 90° to the line to its nearest atom, an H", "isotope": "14N", "quadrupole_coupling_size_MHz": 2.0, "highest_NQR_line_MHz": 1.82}, "N2": {"Vzz_1e21_V_per_m2": -1.81, "asymmetry": 0.27, "Vzz_axis": "at 60° to its shortest bond (to O)", "isotope": "14N", "quadrupole_coupling_size_MHz": 0.893, "highest_NQR_line_MHz": 0.729}, "N3": {"Vzz_1e21_V_per_m2": -7.88, "asymmetry": 0.16, "Vzz_axis": "at 55° to its shortest bond (to C)", "isotope": "14N", "quadrupole_coupling_size_MHz": 3.89, "highest_NQR_line_MHz": 3.07}, "F": {"Vzz_1e21_V_per_m2": 28.0, "asymmetry": 0.3}}}, "structure": {"cell": {"a": 5.507, "b": 8.113, "c": 8.624, "alpha": 80.34, "beta": 89.39, "gamma": 80.54}, "sites": [["C", "2i", 0.0018, 0.1282, 0.2784], ["C", "2i", 0.0278, 0.2097, 0.1175], ["C", "2i", 0.0986, 0.3568, 0.8103], ["C", "2i", 0.0949, 0.7372, 0.155], ["C", "2i", 0.127, 0.8116, 1.0014], ["C", "2i", 0.2171, 0.3085, 0.083], ["C", "2i", 0.2507, 0.3806, 0.9265], ["C", "2i", 0.3341, 0.2657, 0.3407], ["H", "2i", 0.1577, 0.1038, 0.4983], ["H", "2i", 0.2737, 0.885, 0.9734], ["H", "2i", 0.3926, 0.4583, 0.8951], ["H", "2i", 0.4491, 0.2847, 0.4355], ["O", "2i", 0.1449, 0.9696, 0.6793], ["O", "2i", 0.2635, 0.6667, 0.4047], ["O", "2i", 0.3996, 0.8635, 0.2422], ["N", "2i", 0.1625, 0.1658, 0.3835], ["N", "2i", 0.2631, 0.7573, 0.2755], ["N", "2i", 0.3681, 0.3375, 0.1974], ["F", "2i", 0.1404, 0.4251, 0.6635]], "relaxed_in": "r²SCAN+rVV10", "starting_structure": "a measured one from the Crystallography Open Database"}, "ground_state": {"method": "r²SCAN+rVV10", "program": "dft", "energy_above_hull_meV_per_atom": 382, "magnetic_order": "none"}, "notes_on_the_results": {"notes": ["By Löwdin's projections, N1's p orbital along the axis of Vzz holds 1.48 electrons, and the two across it 1.26 each on average; N2's p orbital along the axis of Vzz holds 1.12 electrons, and the two across it 1.07 each on average; N3's p orbital along the axis of Vzz holds 1.59 electrons, and the two across it 1.18 each on average. These counts move charge from anions to cations, so they compare only between sites with like neighbours, and to about 0.03 electron. In our tests such counts followed large changes of a gradient, but not always those of about 10%.", "Where the asymmetry is near 1, Vzz's sign and axis say little.", "The remaining notes are on the crystal's structure and ground state.", "Its volume ends 7% smaller than in the measured structure from which it began. The calculation leaves out thermal and zero-point expansion."]}, "run_times": {"this_property": ["r²SCAN+rVV10 single point with electric field gradients (38 atoms, 112 k-points): 17 s on 16 vCPUs (AMD EPYC).", "r²SCAN+rVV10 single point (38 atoms, 112 k-points): 20 s on 16 vCPUs (AMD EPYC).", "Together these used 9.9 vCPU-minutes."]}}